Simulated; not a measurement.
{"formula": "UTeCl9", "space_group": "P-1", "property": "Bader charges", "method": {"name": "r²SCAN+rVV10, with Bader's analysis of the density", "program": "our DFT code", "known_error": "In our tests on over 100 crystals, our DFT code's and VASP's mean charges of an element differed by 0.01 e in the median, and by about 0.3 e at most, in perchlorates, where our DFT code's match a calculation with all the electrons."}, "notes": ["Sites are numbered by element in the order of the structure's list, and are given only where an element's atoms differ by 0.05 e or more.", "A Bader charge is not an oxidation state: in a salt it's usually smaller, and in an alloy it also counts how the atoms share the space.", "Our own script averages the atoms' charges, and gives any maximum of the density on a bond between two like atoms of a non-metal or metalloid to those atoms.", "The values leave out spin–orbit coupling.", "The remaining notes are on the crystal's structure and ground state.", "A partly filled 5f shell has several states in r²SCAN, and a calculation can end in one that is up to 0.1 eV per atom above the lowest, with another gap and another ranking of the magnetic orders. In our tests against measurement, r²SCAN bound uranium's fluorides and chlorides too strongly, by 0.06 to 0.24 eV per atom, and most at its highest valences.", "The ground state's moments on uranium are the spins alone, without the orbital moments that spin–orbit coupling brings. The real moments on uranium, and their order, may be quite different, or they may vanish.", "r²SCAN puts the filled 5f levels of uranium too high and the empty ones too low, so the real gap may be much wider than r²SCAN's, as it was by 1.5 to 2 eV in our tests of three dioxides.", "With spin–orbit coupling a gap in r²SCAN+rVV10 is usually too narrow, so it needn't be nearer the real one than the gap without.", "r²SCAN+rVV10 can choose the wrong magnetic order, or give one to a crystal that really has none."], "caution": "The crystal's structure or ground state is in some doubt; see the notes after the results.", "values": {"mean_charges_e": {"U": 2.5, "Te": 1.89, "Cl": -0.49}, "charges_of_unlike_sites_e": {"Cl1": -0.41, "Cl2": -0.5, "Cl3": -0.5, "Cl4": -0.56, "Cl5": -0.56, "Cl6": -0.39, "Cl7": -0.49, "Cl8": -0.57, "Cl9": -0.41}, "mean_basin_volumes_Å3": {"U": 17.3, "Te": 18.8, "Cl": 31.5}}, "structure": {"cell": {"a": 6.433, "b": 9.494, "c": 11.453, "alpha": 105.95, "beta": 106.88, "gamma": 90.09}, "sites": [["U", "2i", 0.1227, 0.2669, 0.211], ["Te", "2i", 0.3051, 0.3108, 0.6722], ["Cl", "2i", 0.0442, 0.8036, 0.4346], ["Cl", "2i", 0.0274, 0.9664, 0.7753], ["Cl", "2i", 0.1572, 0.7532, 0.9948], ["Cl", "2i", 0.1325, 0.5959, 0.6663], ["Cl", "2i", 0.2617, 0.5197, 0.2035], ["Cl", "2i", 0.2785, 0.3498, 0.8754], ["Cl", "2i", 0.3845, 0.1411, 0.1057], ["Cl", "2i", 0.4134, 0.2988, 0.429], ["Cl", "2i", 0.4769, 0.0945, 0.6676]], "relaxed_in": "r²SCAN+rVV10", "starting_structure": "a guess, made by putting other elements into another crystal's structure, and relaxing or resizing it with learned potentials"}, "ground_state": {"method": "r²SCAN+rVV10", "program": "our DFT code", "energy_above_hull_meV_per_atom": 0, "magnetic_order": "antiferromagnetic", "kind_of_order_is_decided_in_this_method": false}, "notes_on_the_results": {"notes": ["The remaining notes are on the crystal's structure and ground state.", "The magnetic order is undecided, since the lowest states are too close to rank with confidence."]}, "run_times": {"this_property": ["Our DFT code, r²SCAN+rVV10 single point with Bader charges (22 atoms, 60 k-points, spin-polarised): 4.9 min on 16 vCPUs (Intel Xeon)."]}}